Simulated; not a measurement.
{"formula": "RaCo(SO4)2", "space_group": "P-1", "property": "effective masses", "method": {"name": "r²SCAN+U without spin–orbit coupling or phonons, as the bare bands' conductivity masses, averaged over each edge's carriers at 300 K", "program": "The DFT code and BoltzTraP2 26.3.1"}, "notes": ["A carrier's mass is the harmonic mean over directions.", "The distance to the next band is the least at one k-point, among the states within 0.1 eV of the edge.", "The moments are held in their order, which a real crystal may have lost at 300 K. Another order, even of nearly the same energy, can halve or double a heavy mass.", "Values are capped at 50 mₑ. A heavier mass is only rough, and the interpolation's noise can make it far too light.", "These masses can depend strongly on the U, and with the same U two codes differed by a quarter in one of our tests. Real carriers in such a crystal may hop as small polarons, which are left out.", "The remaining notes are on the crystal's structure and ground state.", "The crystal's structure is within 0.1 Å of space group C2/m.", "Nearly all the compounds of Ra from which the hull is built are copies of like elements' compounds, so a missing competing phase is likelier than usual.", "In our tests on oxides, the gap in r²SCAN with a U missed measured ones by 0.5 eV on average, and was about as often too wide as too narrow.", "r²SCAN+U can choose the wrong magnetic order, or give one to a crystal that really has none.", "With a U, an order of the d orbitals can distort a crystal far more than it really does."], "caution": "Some of these results are doubtful; see the notes after them.", "structure": {"cell": {"a": 4.907, "b": 4.924, "c": 7.971, "alpha": 85.53, "beta": 85.1, "gamma": 64.75}, "sites": [["Ra", "1a", 0, 0, 0], ["Co", "1b", 0, 0, 0.5], ["S", "2i", 0.3732, 0.375, 0.2955], ["O", "2i", 0.2386, 0.708, 0.3073], ["O", "2i", 0.2442, 0.2416, 0.4301], ["O", "2i", 0.2947, 0.7453, 0.6922], ["O", "2i", 0.3199, 0.315, 0.1235]], "relaxed_in": "r²SCAN+U (U = 2.3 eV on Co)", "starting_structure": "a guess, made by putting other elements into a structure that a learned potential had relaxed, and scaling its cell"}, "values": {"electron_mass_mₑ": "over 50", "electron_masses_by_direction_mₑ": {"along b": 29, "at 9° from the normal to the bc plane": "over 50", "at 10° from c": "over 50"}, "electron_density_of_states_mass_mₑ": 21, "effective_density_of_conduction_states_at_300_K_per_cm3": 2.5e+21, "distance_to_the_next_conduction_band_of_its_spin_eV": 0.95, "hole_mass_mₑ": 39, "hole_masses_by_direction_mₑ": {"at 4° from b": 20, "at 3° from the normal to the ab plane": "over 50", "at 7° from the normal to the bc plane": "over 50"}, "hole_density_of_states_mass_mₑ": 16, "effective_density_of_valence_states_at_300_K_per_cm3": 1.5e+21, "distance_to_the_next_valence_band_of_its_spin_eV": 0.14}, "ground_state": {"method": "r²SCAN+U", "program": "dft", "energy_above_hull_meV_per_atom": 20, "magnetic_order": "antiferromagnetic"}, "notes_on_the_results": {"notes": ["Electrons: 29.0 mₑ along b, 1600 at 9° from the normal to the bc plane and 3300 at 10° from c, with a harmonic mean of 85. Their density-of-states mass, with all bands and valleys, is 21.5 mₑ. At the edge's own wavevector, the next band of its spin lies 0.98 eV higher. Among the states within 0.1 eV of the edge, that vertical distance falls to about 0.95 eV.", "Holes: 20.1 mₑ at 4° from b, 68 at 3° from the normal to the ab plane and 84 at 7° from the normal to the bc plane, with a harmonic mean of 39.3. Their density-of-states mass, with all bands and valleys, is 15.5 mₑ. At the edge's own wavevector, the next band of its spin lies 0.19 eV lower. Among the states within 0.1 eV of the edge, that vertical distance falls to about 0.14 eV.", "The magnetic cell is twice as large as the crystal's primitive cell. That folds the bands, so the next band can be the same one, brought from another wavevector.", "The remaining notes are on the crystal's structure and ground state.", "The crystal's relaxation began in space group C2/m with 12 atoms in the primitive cell, and didn't keep that symmetry."], "on_the_method": {"known_error": "We have no test on magnets or on bands as narrow as its electrons' and holes', whose masses depend strongly on the functional and the U, and whose real carriers often hop as small polarons."}}, "run_times": {"this_property": ["r²SCAN+U single point with band energies, 4 runs (24 atoms, 128 k-points, spin-polarised): from 3.3 min (bands at 40 k-points) to 7.7 min (bands at 320 k-points) on 16 vCPUs (Intel Xeon), summing to 23 min.", "BoltzTraP2, band interpolation and Boltzmann transport (24 atoms, 8 bands, 101 irreducible k-points): 3 s on 4 vCPUs (AMD EPYC).", "Together these used 6.1 vCPU-hours."]}}